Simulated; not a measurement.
{"material": "In₀.₁₈₇₅Ga₀.₈₁₂₅As/Ge₀.₉₆₈₇₅Sn₀.₀₃₁₂₅ on Ge(110)", "family": "junctions between semiconductors of different families", "design": {"substrate": "Ge", "face": "110", "first": "In0.1875Ga0.8125As", "second": "Ge0.96875Sn0.03125"}, "junction": "In₀.₁₈₇₅Ga₀.₈₁₂₅As/Ge₀.₉₆₈₇₅Sn₀.₀₃₁₂₅ on Ge(110)", "substrate": "Ge", "face": "110", "method": "VASP. Each layer is strained to the substrate's lattice and relaxed in r²SCAN+rVV10. Its band edges are HSE06's, plus the shift that spin–orbit coupling gives the valence edge in r²SCAN. A superlattice of the two, relaxed in r²SCAN, lines them up. An alloy's conduction edge is the centre of its lowest unfolded valley. Its valence edge comes from the centre of its cell's three top levels, split again by the standard three-band formula, with its parents' calculated splitting under this strain and the cell's own strength of spin–orbit coupling.", "check_against_measurements": {"summary": "Against 14 measured junctions between families, the barrier for holes missed by 0.38 eV on average and by up to 0.75. Ten have germanium or its tin alloy as one side, six of them from one laboratory, and all ten steps came out too large in size. Only two join a III–V to a II–VI, and both came out about 0.2 eV too small. The other two, with silicon and copper chloride, came out 0.6 eV too small, and silicon-rich layers were left out of these rules after that was seen. Ten were measured on (001), where the offset depends on the interface's make-up, and all were calculated on (110). Barriers for electrons missed by 0.34 on average, their changes were no better than predicting none, and the gaps weren't scored.", "properties": {"barrier for holes": {"bar": "missed, with values 0.38 eV off on average against a bar of 0.34, though its error in a change is 0.17 where predicting no change has 0.49", "least_change_taken_as_resolved": "0.65 eV"}}, "failed": {"barrier for electrons": "an error in a change of 0.34 eV, against a bar of 0.17 and 0.33 for predicting no change"}}, "limits": "The atoms are at rest and the interfaces abrupt. Each layer is taken as coherent and uniform, whether or not it could be grown so. This method's gaps are mostly too small, by up to about 0.3 eV in cubic III–V compounds, 0.5 in cubic II–VI ones and 0.9 in ZnO, so it can close a narrow gap that is really open. Real interfaces between families mix and dope each other, which is left out. Against the centre of the top levels in cells of 256 atoms, in r²SCAN without spin–orbit coupling, an alloy's valence edge was mostly within 0.04 eV, but up to 0.12 too low in alloys of very unlike anions, whose highest, partly localised level lay up to 0.18 above it. The small cell also mixes the valleys, so the conduction edge can lie 0.3 eV above the cell's lowest level, and is then uncertain by about 0.1.", "definition": "A barrier is the step in energy that a carrier meets in passing from the first layer into the second, as the mean of the superlattice's two interfaces. For electrons it is the second layer's conduction edge less the first's, and for holes the first layer's valence edge less the second's.", "barriers_eV": {"HSE06": {"electrons": 0.056, "holes": -0.529}, "HSE06 with spin–orbit coupling": {"electrons": 0.056, "holes": -0.534}}, "alignment_as_calculated": "of type II, with electrons in the first layer and holes in the second, whose edges lie 0.52 eV apart (within the method's error of touching), though its smaller barrier is near enough to zero for the method's error to change the type", "first_layer": {"material": "In0.1875Ga0.8125As", "cell": "one special quasirandom structure of 32 atoms", "unstrained_a_by_Vegards_law_A": 5.733, "mean_strain_in_plane_percent": -1.45, "strain_along_growth_axis_percent": 0.94, "mean_tensile_stress_in_plane_GPa": -2.2, "mean_bond_lengths_A": {"Ga–As": 2.442, "In–As": 2.582}, "band_gap_eV": {"HSE06": 1.15, "HSE06 with spin–orbit coupling": 1.057}, "HSE06_valleys_above_conduction_edge_eV": {"Γ": [0.0], "L": [0.6, 0.6, 0.37, 0.37], "X": [0.82, 0.82, 0.63], "Δ": [0.83, 0.83, 0.64]}, "splitting_of_top_two_valence_bands_from_its_parents_under_this_strain_eV": 0.097, "small_cells_own_highest_level_above_the_valence_edge_eV": 0.011, "structure_before_relaxing": {"cell_A": [[7.99, 0.0, 0.0], [0.0, 11.3, 0.0], [0.0, 0.0, 8.179]], "symbols": ["In", "As", "Ga", "As", "Ga", "As", "Ga", "As", "In", "As", "Ga", "As", "Ga", "As", "Ga", "As", "Ga", "As", "Ga", "As", "Ga", "As", "Ga", "As", "In", "As", "Ga", "As", "Ga", "As", "Ga", "As"], "positions_A": [[0.0, 0.0, 1.022], [0.0, 1.412, 3.067], [1.998, 2.825, 3.067], [1.998, 4.238, 1.022], [0.0, 0.0, 5.112], [0.0, 1.412, 7.157], [1.998, 2.825, 7.157], [1.998, 4.238, 5.112], [0.0, 5.65, 1.022], [0.0, 7.062, 3.067], [1.998, 8.475, 3.067], [1.998, 9.888, 1.022], [0.0, 5.65, 5.112], [0.0, 7.062, 7.157], [1.998, 8.475, 7.157], [1.998, 9.888, 5.112], [3.995, 0.0, 1.022], [3.995, 1.412, 3.067], [5.993, 2.825, 3.067], [5.993, 4.238, 1.022], [3.995, 0.0, 5.112], [3.995, 1.412, 7.157], [5.993, 2.825, 7.157], [5.993, 4.238, 5.112], [3.995, 5.65, 1.022], [3.995, 7.062, 3.067], [5.993, 8.475, 3.067], [5.993, 9.888, 1.022], [3.995, 5.65, 5.112], [3.995, 7.062, 7.157], [5.993, 8.475, 7.157], [5.993, 9.888, 5.112]]}, "structure_after_relaxing": {"cell_A": [[7.99, 0.0, 0.0], [0.0, 11.3, 0.0], [0.0, 0.0, 8.184]], "symbols": ["In", "As", "Ga", "As", "Ga", "As", "Ga", "As", "In", "As", "Ga", "As", "Ga", "As", "Ga", "As", "Ga", "As", "Ga", "As", "Ga", "As", "Ga", "As", "In", "As", "Ga", "As", "Ga", "As", "Ga", "As"], "positions_A": [[-0.0, 0.018, 1.023], [-0.0, 1.46, 3.176], [2.016, 2.807, 3.119], [1.997, 4.053, 1.023], [0.0, 0.017, 5.115], [0.0, 1.46, 7.053], [2.016, 2.807, 7.11], [2.012, 4.253, 5.115], [-0.0, 5.666, 1.023], [0.0, 7.134, 3.162], [2.01, 8.511, 3.119], [2.082, 9.794, 1.023], [0.0, 5.665, 5.115], [-0.0, 7.134, 7.068], [2.01, 8.511, 7.11], [1.997, 9.93, 5.115], [3.995, -0.007, 1.023], [3.995, 1.374, 3.082], [5.974, 2.807, 3.119], [5.993, 4.053, 1.023], [3.995, 0.014, 5.115], [3.995, 1.374, 7.148], [5.974, 2.807, 7.11], [5.979, 4.253, 5.115], [3.995, 5.666, 1.023], [3.995, 7.113, 3.174], [5.98, 8.511, 3.119], [5.908, 9.794, 1.023], [3.995, 5.665, 5.115], [3.995, 7.113, 7.055], [5.98, 8.511, 7.11], [5.993, 9.93, 5.115]]}}, "second_layer": {"material": "Ge0.96875Sn0.03125", "cell": "one special quasirandom structure of 32 atoms", "unstrained_a_by_Vegards_law_A": 5.678, "mean_strain_in_plane_percent": -0.49, "strain_along_growth_axis_percent": 0.32, "mean_tensile_stress_in_plane_GPa": -0.9, "mean_bond_lengths_A": {"Ge–Ge": 2.446, "Ge–Sn": 2.568}, "band_gap_eV": {"HSE06": 0.677, "HSE06 with spin–orbit coupling": 0.579}, "HSE06_valleys_above_conduction_edge_eV": {"L": [0.09, 0.09, 0.0, 0.0], "Γ": [0.05], "Δ": [0.32, 0.32, 0.27], "X": [0.48, 0.48, 0.4]}, "splitting_of_top_two_valence_bands_from_its_parents_under_this_strain_eV": 0.041, "small_cells_own_highest_level_above_the_valence_edge_eV": -0.001, "structure_before_relaxing": {"cell_A": [[7.99, 0.0, 0.0], [0.0, 11.3, 0.0], [0.0, 0.0, 8.054]], "symbols": ["Ge", "Ge", "Ge", "Ge", "Ge", "Ge", "Ge", "Ge", "Ge", "Ge", "Ge", "Ge", "Ge", "Ge", "Ge", "Ge", "Ge", "Ge", "Ge", "Ge", "Ge", "Ge", "Ge", "Ge", "Ge", "Ge", "Ge", "Ge", "Ge", "Sn", "Ge", "Ge"], "positions_A": [[0.0, 0.0, 1.007], [0.0, 1.412, 3.02], [1.998, 2.825, 3.02], [1.998, 4.238, 1.007], [0.0, 0.0, 5.034], [0.0, 1.412, 7.047], [1.998, 2.825, 7.047], [1.998, 4.238, 5.034], [0.0, 5.65, 1.007], [0.0, 7.062, 3.02], [1.998, 8.475, 3.02], [1.998, 9.888, 1.007], [0.0, 5.65, 5.034], [0.0, 7.062, 7.047], [1.998, 8.475, 7.047], [1.998, 9.888, 5.034], [3.995, 0.0, 1.007], [3.995, 1.412, 3.02], [5.993, 2.825, 3.02], [5.993, 4.238, 1.007], [3.995, 0.0, 5.034], [3.995, 1.412, 7.047], [5.993, 2.825, 7.047], [5.993, 4.238, 5.034], [3.995, 5.65, 1.007], [3.995, 7.062, 3.02], [5.993, 8.475, 3.02], [5.993, 9.888, 1.007], [3.995, 5.65, 5.034], [3.995, 7.062, 7.047], [5.993, 8.475, 7.047], [5.993, 9.888, 5.034]]}, "structure_after_relaxing": {"cell_A": [[7.99, 0.0, 0.0], [0.0, 11.3, 0.0], [0.0, 0.0, 8.055]], "symbols": ["Ge", "Ge", "Ge", "Ge", "Ge", "Ge", "Ge", "Ge", "Ge", "Ge", "Ge", "Ge", "Ge", "Ge", "Ge", "Ge", "Ge", "Ge", "Ge", "Ge", "Ge", "Ge", "Ge", "Ge", "Ge", "Ge", "Ge", "Ge", "Ge", "Sn", "Ge", "Ge"], "positions_A": [[0.0, 0.027, 1.023], [-0.0, 1.409, 3.021], [1.981, 2.804, 3.021], [1.981, 4.211, 1.023], [-0.0, 0.027, 5.018], [0.0, 1.411, 7.048], [1.998, 2.827, 7.048], [1.981, 4.211, 5.018], [-0.0, 5.656, 1.007], [0.0, 7.059, 3.021], [1.996, 8.475, 3.021], [1.982, 9.908, 1.022], [-0.0, 5.656, 5.034], [-0.0, 7.069, 7.048], [1.914, 8.555, 7.048], [1.982, 9.908, 5.019], [3.995, 0.004, 1.007], [3.995, 1.409, 3.021], [6.01, 2.804, 3.021], [6.009, 4.211, 1.023], [3.995, 0.004, 5.034], [3.995, 1.41, 7.048], [5.993, 2.827, 7.048], [6.009, 4.211, 5.018], [3.995, 5.575, 1.093], [3.995, 7.052, 3.021], [5.994, 8.475, 3.021], [6.009, 9.908, 1.022], [3.995, 5.575, 4.948], [3.995, 7.057, 7.048], [6.077, 8.555, 7.048], [6.009, 9.908, 5.019]]}}, "superlattice_before_relaxing": {"cell_A": [[7.99, 0.0, 0.0], [0.0, 11.3, 0.0], [0.0, 0.0, 32.478]], "symbols": ["In", "As", "Ga", "As", "Ga", "As", "Ga", "As", "In", "As", "Ga", "As", "Ga", "As", "Ga", "As", "Ga", "As", "Ga", "As", "Ga", "As", "Ga", "As", "In", "As", "Ga", "As", "Ga", "As", "Ga", "As", "In", "As", "Ga", "As", "Ga", "As", "Ga", "As", "In", "As", "Ga", "As", "Ga", "As", "Ga", "As", "Ga", "As", "Ga", "As", "Ga", "As", "Ga", "As", "In", "As", "Ga", "As", "Ga", "As", "Ga", "As", "Ge", "Ge", "Ge", "Ge", "Ge", "Ge", "Ge", "Ge", "Ge", "Ge", "Ge", "Ge", "Ge", "Ge", "Ge", "Ge", "Ge", "Ge", "Ge", "Ge", "Ge", "Ge", "Ge", "Ge", "Ge", "Ge", "Ge", "Ge", "Ge", "Sn", "Ge", "Ge", "Ge", "Ge", "Ge", "Ge", "Ge", "Ge", "Ge", "Ge", "Ge", "Ge", "Ge", "Ge", "Ge", "Ge", "Ge", "Ge", "Ge", "Ge", "Ge", "Ge", "Ge", "Ge", "Ge", "Ge", "Ge", "Ge", "Ge", "Ge", "Ge", "Sn", "Ge", "Ge"], "positions_A": [[7.99, 0.018, 1.023], [7.99, 1.46, 3.176], [2.016, 2.807, 3.119], [1.997, 4.053, 1.023], [0.0, 0.017, 5.115], [0.0, 1.46, 7.053], [2.016, 2.807, 7.11], [2.012, 4.253, 5.115], [7.99, 5.666, 1.023], [0.0, 7.134, 3.162], [2.01, 8.511, 3.119], [2.082, 9.794, 1.023], [0.0, 5.665, 5.115], [7.99, 7.134, 7.068], [2.01, 8.511, 7.11], [1.997, 9.93, 5.115], [3.995, 11.293, 1.023], [3.995, 1.374, 3.082], [5.974, 2.807, 3.119], [5.993, 4.053, 1.023], [3.995, 0.014, 5.115], [3.995, 1.374, 7.148], [5.974, 2.807, 7.11], [5.979, 4.253, 5.115], [3.995, 5.666, 1.023], [3.995, 7.113, 3.174], [5.98, 8.511, 3.119], [5.908, 9.794, 1.023], [3.995, 5.665, 5.115], [3.995, 7.113, 7.055], [5.98, 8.511, 7.11], [5.993, 9.93, 5.115], [7.99, 0.018, 9.207], [7.99, 1.46, 11.36], [2.016, 2.807, 11.303], [1.997, 4.053, 9.207], [0.0, 0.017, 13.298], [0.0, 1.46, 15.237], [2.016, 2.807, 15.294], [2.012, 4.253, 13.298], [7.99, 5.666, 9.207], [0.0, 7.134, 11.345], [2.01, 8.511, 11.302], [2.082, 9.794, 9.206], [0.0, 5.665, 13.298], [7.99, 7.134, 15.251], [2.01, 8.511, 15.294], [1.997, 9.93, 13.298], [3.995, 11.293, 9.207], [3.995, 1.374, 11.265], [5.974, 2.807, 11.303], [5.993, 4.053, 9.207], [3.995, 0.014, 13.298], [3.995, 1.374, 15.332], [5.974, 2.807, 15.294], [5.979, 4.253, 13.298], [3.995, 5.666, 9.207], [3.995, 7.113, 11.358], [5.98, 8.511, 11.302], [5.908, 9.794, 9.206], [3.995, 5.665, 13.298], [3.995, 7.113, 15.239], [5.98, 8.511, 15.294], [5.993, 9.93, 13.298], [0.0, 0.027, 17.39], [0.0, 1.409, 19.388], [1.981, 2.804, 19.388], [1.981, 4.211, 17.39], [0.0, 0.027, 21.385], [0.0, 1.411, 23.415], [1.998, 2.827, 23.415], [1.981, 4.211, 21.385], [0.0, 5.656, 17.375], [0.0, 7.059, 19.388], [1.996, 8.475, 19.388], [1.982, 9.908, 17.389], [0.0, 5.656, 21.401], [0.0, 7.069, 23.415], [1.914, 8.555, 23.415], [1.982, 9.908, 21.386], [3.995, 0.004, 17.374], [3.995, 1.409, 19.388], [6.01, 2.804, 19.388], [6.009, 4.211, 17.39], [3.995, 0.004, 21.402], [3.995, 1.41, 23.415], [5.993, 2.827, 23.415], [6.009, 4.211, 21.385], [3.995, 5.575, 17.46], [3.995, 7.052, 19.388], [5.994, 8.475, 19.388], [6.009, 9.908, 17.389], [3.995, 5.575, 21.315], [3.995, 7.057, 23.415], [6.077, 8.555, 23.415], [6.009, 9.908, 21.386], [0.0, 0.027, 25.446], [0.0, 1.409, 27.443], [1.981, 2.804, 27.443], [1.981, 4.211, 25.446], [0.0, 0.027, 29.441], [0.0, 1.411, 31.471], [1.998, 2.827, 31.471], [1.981, 4.211, 29.441], [0.0, 5.656, 25.43], [0.0, 7.059, 27.443], [1.996, 8.475, 27.443], [1.982, 9.908, 25.445], [0.0, 5.656, 29.456], [0.0, 7.069, 31.471], [1.914, 8.555, 31.471], [1.982, 9.908, 29.442], [3.995, 0.004, 25.429], [3.995, 1.409, 27.443], [6.01, 2.804, 27.443], [6.009, 4.211, 25.446], [3.995, 0.004, 29.457], [3.995, 1.41, 31.471], [5.993, 2.827, 31.471], [6.009, 4.211, 29.441], [3.995, 5.575, 25.516], [3.995, 7.052, 27.443], [5.994, 8.475, 27.443], [6.009, 9.908, 25.445], [3.995, 5.575, 29.371], [3.995, 7.057, 31.471], [6.077, 8.555, 31.471], [6.009, 9.908, 29.442]]}, "superlattice_after_relaxing": {"cell_A": [[7.99, 0.0, 0.0], [0.0, 11.3, 0.0], [0.0, 0.0, 32.478]], "symbols": ["In", "As", "Ga", "As", "Ga", "As", "Ga", "As", "In", "As", "Ga", "As", "Ga", "As", "Ga", "As", "Ga", "As", "Ga", "As", "Ga", "As", "Ga", "As", "In", "As", "Ga", "As", "Ga", "As", "Ga", "As", "In", "As", "Ga", "As", "Ga", "As", "Ga", "As", "In", "As", "Ga", "As", "Ga", "As", "Ga", "As", "Ga", "As", "Ga", "As", "Ga", "As", "Ga", "As", "In", "As", "Ga", "As", "Ga", "As", "Ga", "As", "Ge", "Ge", "Ge", "Ge", "Ge", "Ge", "Ge", "Ge", "Ge", "Ge", "Ge", "Ge", "Ge", "Ge", "Ge", "Ge", "Ge", "Ge", "Ge", "Ge", "Ge", "Ge", "Ge", "Ge", "Ge", "Ge", "Ge", "Ge", "Ge", "Sn", "Ge", "Ge", "Ge", "Ge", "Ge", "Ge", "Ge", "Ge", "Ge", "Ge", "Ge", "Ge", "Ge", "Ge", "Ge", "Ge", "Ge", "Ge", "Ge", "Ge", "Ge", "Ge", "Ge", "Ge", "Ge", "Ge", "Ge", "Ge", "Ge", "Ge", "Ge", "Sn", "Ge", "Ge"], "positions_A": [[7.99, 0.041, 1.03], [7.99, 1.347, 3.265], [2.007, 2.688, 3.176], [1.965, 3.97, 1.091], [-0.0, -0.1, 5.189], [-0.0, 1.36, 7.116], [2.014, 2.714, 7.145], [2.013, 4.161, 5.153], [7.99, 5.647, 1.003], [0.0, 7.025, 3.207], [2.007, 8.403, 3.155], [2.062, 9.781, 1.096], [0.0, 5.567, 5.166], [7.99, 7.034, 7.12], [2.012, 8.41, 7.152], [2.001, 9.823, 5.154], [3.995, 11.27, 1.025], [3.995, 1.273, 3.136], [5.984, 2.688, 3.176], [6.026, 3.97, 1.091], [3.995, -0.088, 5.165], [3.995, 1.282, 7.189], [5.976, 2.714, 7.145], [5.977, 4.161, 5.153], [3.995, 5.542, 1.138], [3.995, 7.013, 3.263], [5.984, 8.403, 3.155], [5.928, 9.781, 1.096], [3.995, 5.572, 5.201], [3.995, 7.012, 7.14], [5.979, 8.41, 7.152], [5.99, 9.823, 5.154], [7.99, -0.072, 9.277], [7.99, 1.361, 11.442], [2.016, 2.706, 11.323], [1.995, 3.958, 9.239], [-0.0, -0.082, 13.39], [-0.0, 1.385, 15.347], [1.997, 2.818, 15.358], [2.005, 4.155, 13.299], [7.99, 5.575, 9.268], [0.0, 7.056, 11.406], [2.013, 8.43, 11.332], [2.082, 9.704, 9.238], [-0.0, 5.562, 13.342], [7.99, 7.016, 15.328], [1.997, 8.452, 15.363], [1.997, 9.825, 13.334], [3.995, 11.199, 9.242], [3.995, 1.273, 11.301], [5.974, 2.706, 11.323], [5.995, 3.958, 9.239], [3.995, -0.081, 13.34], [3.995, 1.388, 15.318], [5.993, 2.818, 15.358], [5.985, 4.155, 13.299], [3.995, 5.567, 9.289], [3.995, 7.028, 11.434], [5.977, 8.43, 11.332], [5.908, 9.704, 9.238], [3.995, 5.562, 13.366], [3.995, 7.029, 15.318], [5.994, 8.452, 15.363], [5.993, 9.825, 13.334], [0.0, 0.018, 17.375], [0.0, 1.505, 19.309], [1.988, 2.91, 19.332], [2.001, 4.281, 17.309], [0.0, 0.135, 21.323], [0.0, 1.51, 23.355], [1.999, 2.922, 23.382], [1.979, 4.295, 21.344], [-0.0, 5.685, 17.386], [0.0, 7.16, 19.349], [1.997, 8.576, 19.363], [2.0, 9.914, 17.314], [0.0, 5.745, 21.352], [-0.0, 7.165, 23.362], [1.913, 8.653, 23.38], [1.977, 10.009, 21.355], [3.995, 0.032, 17.372], [3.995, 1.506, 19.341], [6.002, 2.91, 19.332], [5.99, 4.281, 17.309], [3.995, 0.098, 21.356], [3.995, 1.502, 23.373], [5.991, 2.922, 23.382], [6.011, 4.295, 21.344], [3.995, 5.695, 17.358], [3.995, 7.16, 19.309], [5.994, 8.576, 19.363], [5.99, 9.914, 17.314], [3.995, 5.656, 21.222], [3.995, 7.151, 23.323], [6.077, 8.653, 23.38], [6.013, 10.009, 21.355], [0.0, 0.122, 25.376], [0.0, 1.514, 27.36], [1.979, 2.912, 27.419], [1.984, 4.313, 25.41], [0.0, 0.129, 29.34], [0.0, 1.476, 31.359], [2.019, 2.826, 31.399], [1.99, 4.322, 29.429], [-0.0, 5.752, 25.371], [0.0, 7.146, 27.383], [1.993, 8.566, 27.418], [1.981, 10.003, 25.416], [0.0, 5.765, 29.405], [-0.0, 7.182, 31.401], [1.936, 8.62, 31.408], [1.983, 10.025, 29.407], [3.995, 0.102, 25.391], [3.995, 1.519, 27.4], [6.011, 2.912, 27.419], [6.007, 4.313, 25.41], [3.995, 0.106, 29.401], [3.995, 1.388, 31.483], [5.971, 2.826, 31.399], [6.0, 4.322, 29.43], [3.995, 5.682, 25.435], [3.995, 7.153, 27.364], [5.997, 8.566, 27.418], [6.009, 10.003, 25.416], [3.995, 5.683, 29.286], [3.995, 7.106, 31.412], [6.054, 8.62, 31.408], [6.007, 10.025, 29.407]]}, "run_times": ["r²SCAN+rVV10 relaxation of a strained layer in VASP, 2 runs (32 atoms): 1,808 to 2,296 s each on 16 vCPUs (AMD EPYC).", "r²SCAN and HSE06 levels of a strained layer in VASP, 2 runs (32 atoms): 1,892 to 4,243 s each on 16 vCPUs (AMD EPYC).", "r²SCAN levels of a strained layer, without and with spin–orbit coupling, in VASP, 2 runs (32 atoms): 847 to 1,280 s each on 16 vCPUs (AMD EPYC).", "r²SCAN relaxation of the superlattice in VASP (128 atoms): 1,622 s on 60 vCPUs (Intel Xeon)."]}